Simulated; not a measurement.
{"formula": "Li4Ni3Co3Sn2O16", "space_group": "Cm", "property": "magnetic ground state among collinear orders", "method": {"name": "r²SCAN+U (U = 2.4 eV on Ni and 2.3 eV on Co)", "program": "dft", "known_error": "On oxides and halides with a U in our tests, it told rightly whether a magnet has a net moment or is an antiferromagnet in 158 of 184, missed measured ordered moments by 0.3 μB on average, and gave an order to 10 of 11 that really have none. Its competing phases and elements may have used any of our builds. Put on one zero, their energies agreed within 0.13 meV per atom in nine of ten, but about one magnetic run in fifty ended in another state."}, "notes": ["The moments are spins alone, and a site's is that within a sphere whose radius is about 0.4 of its atom's shortest bond.", "A label such as Ni1 counts that element's sites, in the structure's order.", "The values with spin–orbit coupling rest on a further run, with no atom moved and the spins started along c. All the others leave it out.", "In our tests on oxides, the gap in r²SCAN with a U missed measured ones by 0.5 eV on average, and was about as often too wide as too narrow."], "caution": "Some of these results are doubtful; see the notes after them.", "structure": {"cell": {"a": 10.024, "b": 5.654, "c": 9.464, "beta": 91.47}, "sites": [["Li", "2a", 0, 0, 0], ["Li", "2a", -0.007, 0, 0.4995], ["Li", "2a", 0.3377, 0, 0.896], ["Li", "2a", 0.6534, 0, 0.404], ["Ni", "2a", 0.8272, 0, 0.7191], ["Ni", "4b", 0.4103, 0.2473, 0.2212], ["Co", "2a", 0.1643, 0, 0.219], ["Co", "4b", 0.0806, 0.2532, 0.7199], ["Sn", "2a", 0.319, 0, 0.499], ["Sn", "2a", 0.6692, 0, 0.9933], ["O", "2a", -0.001, 0, 0.3114], ["O", "2a", -0.005, 0, 0.8132], ["O", "2a", 0.1485, 0, 0.6079], ["O", "2a", 0.326, 0, 0.121], ["O", "2a", 0.4724, 0, 0.3442], ["O", "2a", 0.5163, 0, 0.839], ["O", "2a", 0.6636, 0, 0.619], ["O", "2a", 0.8455, 0, 0.1038], ["O", "4b", 0.0868, 0.2352, 0.1057], ["O", "4b", 0.2428, 0.2741, 0.8327], ["O", "4b", 0.2407, 0.2246, 0.3419], ["O", "4b", 0.4136, 0.2656, 0.6088]], "relaxed_in": "r²SCAN+U (U = 2.4 eV on Ni and 2.3 eV on Co)", "starting_structure": "a calculated one from the Materials Project"}, "values": {"magnetic_order": "ferromagnetic", "kind_of_order_is_decided_in_this_method": true, "net_moment_μB_per_formula_unit": 3.0, "magnetisation_T": 0.13, "site_moments_μB": {"Ni1": 0.05, "Ni2": 0.96, "Co1": 0.95, "O1": -0.13, "O4": -0.14, "O5": -0.07, "O8": -0.04, "O9": 0.09, "O11": 0.08}, "with_spin_orbit": {"sizes_of_spin_moments_μB": {"Ni": {"from": 0.04, "to": 0.96}, "Co": {"from": 0.0, "to": 0.95}}, "net_spin_moment_μB_per_formula_unit": 3.0}, "without_it_on_the_same_k_points": {"sizes_of_spin_moments_μB": {"Ni": {"from": 0.05, "to": 0.96}, "Co": {"from": 0.0, "to": 0.95}}, "net_spin_moment_μB_per_formula_unit": 3.0}, "list_of_orders": [{"order": "parallel spins", "energy_meV_per_magnetic_atom": -952}, {"order": "spins opposed in none of the Ni2–Ni2 pairs at 2.80 Å and all of the Co1–Ni2 pairs at 2.83 Å", "energy_meV_per_magnetic_atom": -950}, {"order": "spins opposed in all of the Ni2–Ni2 pairs at 2.80 Å and half of the Co1–Ni2 pairs at 2.83 Å", "energy_meV_per_magnetic_atom": -948}, {"order": "spins opposed in all of the Co2–Co2 pairs at 2.79 Å, all of the Ni2–Ni2 pairs at 2.80 Å, half of the Co1–Ni2 pairs at 2.83 Å and half of the Co1–Co2 pairs at 4.99 Å (1.0 μB on Ni and 1.0 to 1.7 μB on Co)", "energy_meV_per_magnetic_atom": -469}, {"order": "parallel spins (2.5 to 3.0 μB on Co)", "energy_meV_per_magnetic_atom": 0}]}, "ground_state": {"method": "r²SCAN+U", "program": "dft", "energy_above_hull_meV_per_atom": 44}, "notes_on_the_results": {"notes": ["By their coarse meshes of k-points, the list's energies can be several meV off.", "This is the lowest state found from 65 collinear starts. The list's distances and energies, per magnetic atom, are from rougher runs with fewer k-points, on one structure close to the final one. With the two compared states relaxed and with the full k-points, the best other state lies 1.6 meV per magnetic atom higher. The list leaves out further states, from −726 up. In the list, the states at −469 and 0 are metals. The atoms that count as magnetic here are 2/3 of the Ni and 1/3 of the Co.", "The electrons with a U may settle in several states, and this is the lowest that a search found in this cell. A run that starts from free atoms' orbitals, with high parallel spins, ends instead in a metal with moments of 2.5 μB. That lies 87 meV per atom above the lowest state that a search of the orbitals finds, with both on a starting guess that a learned potential had relaxed and DFT hadn't."]}}